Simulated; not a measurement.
{"series": "Fe adatoms at steps of Mg", "what_changes": "the step", "about": "These values are gathered from the members' own records, and the series may have further members that aren't given here. A pair of members is compared in the methods that have both. The methods disagree on it if two put it in opposite orders, each by more than any stated margin, and it's otherwise too close to tell if one is within that margin. Signs are counted likewise. A percentage is null where the mean size is within the margin. Agreement between methods doesn't show that they're right.", "quantities": [{"quantity": "barrier for hopping along the step's foot, in eV", "methods_and_checks": ["Plane-wave PAW in the DFT code. Sites and paths were searched on a learned potential that was corrected to each member's first method, and were converged in every semilocal one, while any hybrid's values are single points. The steps lie only four to six rows apart, and wider terraces weren't tried. That, the slab's thinness and its k-mesh can each move a small value by a large part of itself. A barrier for hopping is the highest saddle on the lowest route that was found from the adatom's lowest site to a copy of it, less that site's energy. Against 5 measured barriers along steps, r²SCAN+rVV10's median error is 35% (0.27 eV), and against 10 measured Ehrlich–Schwoebel barriers it is 0.15 eV (120% of their mean size), with 0.68 eV the worst. PBEsol's are 39% and 136%, and RPBE's 30% and 98%. Always guessing the median measured value would err by 18% and 0.05 eV (44%), so both miss our marks. It was noticed afterwards that one measured descent probably counts from a trap at the step's brink. Counted so, r²SCAN+rVV10's median error falls to 0.10 eV (85%), which still misses. Real steps have kinks, at which descent can be easier."], "members": [{"member": "a B step (with a triangular microfacet) of Mg(0001)", "note": "Its own record lists a doubt, and the adatom is only metastable on the surface.", "r²SCAN+rVV10": 0.357, "PBEsol": 0.323, "RPBE": 0.327}, {"member": "an A step (with a square microfacet) of Mg(0001)", "note": "Its own record lists a doubt, and the adatom is only metastable on the surface.", "r²SCAN+rVV10": 0.426, "PBEsol": 0.516, "RPBE": 0.406}], "agreement": {"margin": 0.02, "all methods": {"on_each_member's_sign": {"agree": 2, "disagree": 0}, "on_each_pair's_order": {"agree": 1, "disagree": 0}}, "PBEsol against r²SCAN+rVV10": {"on_each_member's_sign": {"agree": 2, "disagree": 0}, "on_each_pair's_order": {"agree": 1, "disagree": 0}, "mean_difference": 0.028, "mean_absolute_difference_as_percent_of_the_mean_size": 15.8, "mean_absolute_difference_in_changes_between_members_as_percent_of_their_mean_size": 179.7}, "RPBE against r²SCAN+rVV10": {"on_each_member's_sign": {"agree": 2, "disagree": 0}, "on_each_pair's_order": {"agree": 1, "disagree": 0}, "mean_difference": -0.025, "mean_absolute_difference_as_percent_of_the_mean_size": 6.4, "mean_absolute_difference_in_changes_between_members_as_percent_of_their_mean_size": 14.5}}}, {"quantity": "Ehrlich–Schwoebel barrier, by a hop, in eV", "methods_and_checks": ["Plane-wave PAW in the DFT code. Sites and paths were searched on a learned potential that was corrected to each member's first method, and were converged in every semilocal one, while any hybrid's values are single points. The steps lie only four to six rows apart, and wider terraces weren't tried. That, the slab's thinness and its k-mesh can each move a small value by a large part of itself. An Ehrlich–Schwoebel barrier is the descent's saddle less that of the terrace's hop. Against 5 measured barriers along steps, r²SCAN+rVV10's median error is 35% (0.27 eV), and against 10 measured Ehrlich–Schwoebel barriers it is 0.15 eV (120% of their mean size), with 0.68 eV the worst. PBEsol's are 39% and 136%, and RPBE's 30% and 98%. Always guessing the median measured value would err by 18% and 0.05 eV (44%), so both miss our marks. It was noticed afterwards that one measured descent probably counts from a trap at the step's brink. Counted so, r²SCAN+rVV10's median error falls to 0.10 eV (85%), which still misses. Real steps have kinks, at which descent can be easier."], "members": [{"member": "a B step (with a triangular microfacet) of Mg(0001)", "note": "Its own record lists a doubt, and the adatom is only metastable on the surface.", "r²SCAN+rVV10": 0.385, "PBEsol": 0.455, "RPBE": 0.283}, {"member": "an A step (with a square microfacet) of Mg(0001)", "note": "Its own record lists a doubt, and the adatom is only metastable on the surface.", "r²SCAN+rVV10": 0.325, "PBEsol": 0.414, "RPBE": 0.231}], "agreement": {"margin": 0.02, "all methods": {"on_each_member's_sign": {"agree": 2, "disagree": 0}, "on_each_pair's_order": {"agree": 1, "disagree": 0}}, "PBEsol against r²SCAN+rVV10": {"on_each_member's_sign": {"agree": 2, "disagree": 0}, "on_each_pair's_order": {"agree": 1, "disagree": 0}, "mean_difference": 0.0795, "mean_absolute_difference_as_percent_of_the_mean_size": 22.4, "mean_absolute_difference_in_changes_between_members_as_percent_of_their_mean_size": 31.7}, "RPBE against r²SCAN+rVV10": {"on_each_member's_sign": {"agree": 2, "disagree": 0}, "on_each_pair's_order": {"agree": 1, "disagree": 0}, "mean_difference": -0.098, "mean_absolute_difference_as_percent_of_the_mean_size": 27.6, "mean_absolute_difference_in_changes_between_members_as_percent_of_their_mean_size": 13.3}}}, {"quantity": "Ehrlich–Schwoebel barrier, by exchange, in eV", "methods_and_checks": ["Plane-wave PAW in the DFT code. Sites and paths were searched on a learned potential that was corrected to each member's first method, and were converged in every semilocal one, while any hybrid's values are single points. The steps lie only four to six rows apart, and wider terraces weren't tried. That, the slab's thinness and its k-mesh can each move a small value by a large part of itself. An Ehrlich–Schwoebel barrier is the descent's saddle less that of the terrace's hop. Against 5 measured barriers along steps, r²SCAN+rVV10's median error is 35% (0.27 eV), and against 10 measured Ehrlich–Schwoebel barriers it is 0.15 eV (120% of their mean size), with 0.68 eV the worst. PBEsol's are 39% and 136%, and RPBE's 30% and 98%. Always guessing the median measured value would err by 18% and 0.05 eV (44%), so both miss our marks. It was noticed afterwards that one measured descent probably counts from a trap at the step's brink. Counted so, r²SCAN+rVV10's median error falls to 0.10 eV (85%), which still misses. Real steps have kinks, at which descent can be easier."], "members": [{"member": "a B step (with a triangular microfacet) of Mg(0001)", "note": "Its own record lists a doubt, and the adatom is only metastable on the surface.", "r²SCAN+rVV10": -0.03, "PBEsol": -0.052, "RPBE": -0.03}, {"member": "an A step (with a square microfacet) of Mg(0001)", "note": "Its own record lists a doubt, and the adatom is only metastable on the surface.", "r²SCAN+rVV10": -0.08, "RPBE": -0.088}], "agreement": {"margin": 0.02, "all methods": {"on_each_member's_sign": {"agree": 2, "disagree": 0}, "on_each_pair's_order": {"agree": 1, "disagree": 0}}, "RPBE against r²SCAN+rVV10": {"on_each_member's_sign": {"agree": 2, "disagree": 0}, "on_each_pair's_order": {"agree": 1, "disagree": 0}, "mean_difference": -0.004, "mean_absolute_difference_as_percent_of_the_mean_size": 7.3, "mean_absolute_difference_in_changes_between_members_as_percent_of_their_mean_size": 16.0}}}, {"quantity": "energy at the step's foot, from the terrace, in eV", "methods_and_checks": ["Plane-wave PAW in the DFT code. Sites and paths were searched on a learned potential that was corrected to each member's first method, and were converged in every semilocal one, while any hybrid's values are single points. The steps lie only four to six rows apart, and wider terraces weren't tried. That, the slab's thinness and its k-mesh can each move a small value by a large part of itself. It is negative where the step's foot binds the adatom more strongly than the terrace does. It wasn't checked against measurements."], "members": [{"member": "a B step (with a triangular microfacet) of Mg(0001)", "note": "Its own record lists a doubt, and the adatom is only metastable on the surface.", "r²SCAN+rVV10": -0.929, "PBEsol": -0.951, "RPBE": -0.816}, {"member": "an A step (with a square microfacet) of Mg(0001)", "note": "Its own record lists a doubt, and the adatom is only metastable on the surface.", "r²SCAN+rVV10": -0.823, "PBEsol": -0.94, "RPBE": -0.752}], "agreement": {"margin": 0.02, "all methods": {"on_each_member's_sign": {"agree": 2, "disagree": 0}, "on_each_pair's_order": {"agree": 0, "disagree": 0, "too_close_to_tell": 1}}, "PBEsol against r²SCAN+rVV10": {"on_each_member's_sign": {"agree": 2, "disagree": 0}, "on_each_pair's_order": {"agree": 0, "disagree": 0, "too_close_to_tell": 1}, "mean_difference": -0.0695, "mean_absolute_difference_as_percent_of_the_mean_size": 7.9, "mean_absolute_difference_in_changes_between_members_as_percent_of_their_mean_size": 89.6}, "RPBE against r²SCAN+rVV10": {"on_each_member's_sign": {"agree": 2, "disagree": 0}, "on_each_pair's_order": {"agree": 1, "disagree": 0}, "mean_difference": 0.092, "mean_absolute_difference_as_percent_of_the_mean_size": 10.5, "mean_absolute_difference_in_changes_between_members_as_percent_of_their_mean_size": 39.6}}}, {"quantity": "adsorption energy at the step's foot, in eV", "methods_and_checks": ["Plane-wave PAW in the DFT code. Sites and paths were searched on a learned potential that was corrected to each member's first method, and were converged in every semilocal one, while any hybrid's values are single points. The steps lie only four to six rows apart, and wider terraces weren't tried. That, the slab's thinness and its k-mesh can each move a small value by a large part of itself. An adsorption energy is from the clean slab and the free atom, and is negative where the atom binds. Against 26 measured adsorption energies of metal atoms, nearly all on metals, r²SCAN+rVV10's median error is 26% (0.53 eV; always guessing the measured median gives 15%), and it binds too strongly in 21. That misses our mark of 10%."], "members": [{"member": "a B step (with a triangular microfacet) of Mg(0001)", "note": "Its own record lists a doubt, and the adatom is only metastable on the surface.", "r²SCAN+rVV10": -3.034, "PBEsol": -3.376, "RPBE": -2.603}, {"member": "an A step (with a square microfacet) of Mg(0001)", "note": "Its own record lists a doubt, and the adatom is only metastable on the surface.", "r²SCAN+rVV10": -2.95, "PBEsol": -3.373, "RPBE": -2.552}], "agreement": {"margin": 0.02, "all methods": {"on_each_member's_sign": {"agree": 2, "disagree": 0}, "on_each_pair's_order": {"agree": 0, "disagree": 0, "too_close_to_tell": 1}}, "PBEsol against r²SCAN+rVV10": {"on_each_member's_sign": {"agree": 2, "disagree": 0}, "on_each_pair's_order": {"agree": 0, "disagree": 0, "too_close_to_tell": 1}, "mean_difference": -0.383, "mean_absolute_difference_as_percent_of_the_mean_size": 12.8, "mean_absolute_difference_in_changes_between_members_as_percent_of_their_mean_size": 96.4}, "RPBE against r²SCAN+rVV10": {"on_each_member's_sign": {"agree": 2, "disagree": 0}, "on_each_pair's_order": {"agree": 1, "disagree": 0}, "mean_difference": 0.414, "mean_absolute_difference_as_percent_of_the_mean_size": 13.9, "mean_absolute_difference_in_changes_between_members_as_percent_of_their_mean_size": 39.3}}}]}